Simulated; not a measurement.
{"property": "core-level binding energies and their shifts (XPS)", "surface": "bare AlN(10-10)", "species": "SiMe3(NHSiMe3) (hexamethyldisilazane), after a reaction on the surface. It is split into C5H16NSi2 (bonded to the surface's Al and N) and CH3 (bonded to the surface's Al). Within the adsorbate 1 Si–C bond opened.", "structure_from": "r²SCAN+rVV10 in our DFT code relaxed it, after a search with a learned potential. That search was for the whole adsorbate and met this product on the way, so other products may lie lower, and the barrier to it wasn't calculated. In that functional it lies at -3.66 eV from the clean slab and the free adsorbate.", "series": ["Core levels of the products of the adsorption of trimethylsilyl compounds, Me3SiX, on bare AlN(10-10), changing the group X", "Core levels of the products of the adsorption of SiMe3(NHSiMe3) on the bare nonpolar faces of hexagonal semiconductors, changing the compound"], "slab": "The slab was cut from the bulk crystal, with 4 bilayers and a bare, relaxed back. The lowest 2 are held. Its pattern was then repeated in a wider cell. Here its cell has 88 Al, 89 N, 2 Si, 6 C and 19 H in all, on 1.70 nm², which makes 0.59 of the added species per nm².", "definition": "A binding energy is the energy that takes one electron out of that atom's core shell, with the other electrons relaxed and the nuclei held, as in the main line of an X-ray photoelectron spectrum (XPS). It counts from the clean face's vacuum level, with the substrate's own lines held where they are on the clean face, as spectra are aligned in practice. A measured spectrum counts from the sample's Fermi level, and so lies several eV lower, so it's the distances between the lines here, the substrate's included, that compare with one. A shift is this line less the other, so that a positive one is a higher binding energy. Its initial-state part is the change in the depth of the shell's Kohn–Sham level without a hole, and its final-state part is the rest, which is negative where the hole is better screened. Satellites, multiplets and vibrations are left out.", "method": "Plane-wave PAW DFT in VASP 6.6.1, in r²SCAN, HSE06 and PBEsol, all on that one structure, with a cutoff of 450 eV, real-space projectors, Gaussian smearing of 0.05 eV, the Γ point, and the Coulomb kernel cut off across the vacuum. The PAW files are Al_GW, N_GW, Si_GW, C and H. Each energy is the difference of two self-consistent total energies, with and without the hole (ΔSCF). The hole is spherical and has no spin, and the rest of the core is frozen. The runs have no spin. The electron leaves the slab. Our own classical correction turns the thin slab, with a hole in every cell, into a thick solid with one hole. It treats the hole as a charge in a layered dielectric (after Komsa and Pasquarello, Phys. Rev. Lett. 110, 095505, 2013), whose permittivity is the slab's own answer to a field in r²SCAN. With a hole the bands' fillings are held, with few or no empty bands, so VASP's warnings of too few bands and of their order are expected. The energy is minimised until a step gains under 3 meV, or for at most 16 steps (twice, if those still gain over 30), in PBEsol from the ground state's orbitals, and then in each other functional from the last one's. That aims at the state which grows out of the ground state, though where the hole pulls an empty level down, electrons can drift into it. Charges are Bader's, from critic2, and count the hole's own. They're only a rough guide to a shift, since a hole makes its atom's basin swell, and the border between two atoms of one element moves easily. So a species' gain of Bader electrons overstates what the hole draws from the slab, most of all where its atom is bonded to the surface. A bond here is a distance within about 0.4 Å of the sum of two covalent radii. For H that is 0.3 Å, so a line's fragment may be named without an H that bridges to the surface.", "scale": "The calculation gives only differences, so each functional is made to match one measured line of each element, which no shift depends on: Si 2p3/2 at 107.1 eV in SiH4 gas (our estimate from the 107.3 eV that Ozaki et al., 2016 give for Si 2p, which we take for the doublet's centre); N 1s at 405.52 eV in NH3 gas (as given by Jana and Herbert, 2023); C 1s at 290.84 eV in CH4 gas (as given by Wang and Chong, 2025); Al 2p3/2 at 72.7 eV from the Fermi level in aluminium (as given by Preobrajenski et al., 2021), with HSE06 made to match r²SCAN on AlCl3 gas instead. ", "known_errors": "Our lab check was on OH, water and small molecules on oxides, half of them on TiO₂. r²SCAN missed 14 measured shifts between two lines of one element in one sample by 0.30 eV on average, or 11% of their mean size (HSE06 by 0.31 eV and PBEsol by 0.29 eV), and by 1.1 at most, and had the right sign in 14 of the 14 of 0.2 eV or more. It missed 4 distances between lines of unlike elements by 0.34 eV on average, or 0.16% (HSE06 by 0.26 eV and PBEsol by 0.53 eV), and by 0.5 at most. That met our own marks. It had no case like this one, with such a species on this sort of substrate, so these values' errors may be larger. The scale of Al is set in a metallic crystal, and carries over to other materials less well. On such scales r²SCAN's binding energies of gases were off from measurements by -0.1 to +0.1 eV for Sn, -1.2 to -0.3 eV for Ti, -1.1 to -0.3 eV for Cr, +0.3 to +0.4 eV for Fe and +0.2 to +0.9 eV for Co (at most 0.3%), and no other element was tested. A distance between such a line and another element's has that error too, and shifts between like compounds should be surer. On the molecules by which we chose the PAW files, r²SCAN's shifts differed on average from those of all-electron PySCF, whose whole core relaxes, by 0.18 eV for Si (7%; 6 molecules; 0.11 eV in the final-state part alone), 0.04 eV for N (1%; 8 molecules; 0.02 eV in the final-state part alone), 0.05 eV for C (1%; 10 molecules; 0.03 eV in the final-state part alone) and 0.15 eV for Al (6%; 6 molecules; 0.09 eV in the final-state part alone). In tests on a few insulators and semiconductors, a line moved by 0.03 eV on average and 0.16 at most with the holes twice as far apart, at the same coverage (21 holes, in PBEsol); by 0.03 eV on average and 0.10 at most with a thicker slab (9 holes, in PBEsol); by 0.01 eV on average and 0.08 at most with a finer k-mesh (15 holes, in PBEsol); by 0.03 eV on average and 0.13 at most with a cutoff of 600 eV and exact projectors (9 holes, in r²SCAN). Between our thin slabs of one compound, the distance of the substrate's own lines from each other varies by up to about 0.4 eV (0.7 in SrTiO₃). No shift of a surface species from a free molecule was checked against measurements, and such a one also has the error of the face's vacuum level. The lines are for this coverage, and include the field of the species in the other cells. In three PBEsol tests outside metals, a quarter of the coverage moved a line by 0.14 to 0.37 eV, or 14 to 27% of the species' change to the vacuum level. A line also depends on its structure: bonds 0.02 Å shorter moved one molecule's Hf 4f by 0.22 eV.", "substrate": {"about": "Its own lines are of a hole on one atom near the clean slab's middle, which is only 4 Å under its outermost atoms, moved by their initial-state shifts to the mean of that element's atoms there.", "binding_energy_eV": {"Al 2p3/2": {"r²SCAN": 77.53, "HSE06": 77.4, "PBEsol": 77.48}, "N 1s": {"r²SCAN": 401.11, "HSE06": 401.12, "PBEsol": 401.35}}, "electronic_permittivity_in_the_slab's_middle_in_r²SCAN": 4.3, "change_of_the_vacuum_level_from_the_clean_face's_in_r²SCAN_eV": -0.49}, "lines": [{"line": "Si 2p3/2", "atom": "Si1", "which_is": "Si in C5H16NSi2, bonded to N and 2 C, and to N of the surface", "atoms_like_it_with_itself": 1, "bond_lengths_ang": {"N": [1.85], "C": [1.86, 1.87], "surface N": [1.75]}, "height_over_the_clean_face's_outermost_heavy_atom_ang": 1.8, "binding_energy_eV": {"r²SCAN": 106.26, "HSE06": 106.27, "PBEsol": 106.21}, "shifts": [{"from": "free SiMe3(NHSiMe3)'s Si bonded to N and 3 C", "eV": {"r²SCAN": 0.37, "HSE06": 0.36, "PBEsol": 0.33}, "initial-state_part_in_r²SCAN_eV": 1.57, "final-state_part_in_r²SCAN_eV": -1.2}], "in_r²SCAN": {"bader_charge_without_and_with_the_hole_e": [2.88, 2.28], "species'_gain_of_bader_electrons_with_the_hole": 0.39, "correction_for_the_hole's_images_already_included_eV": 2.29}}, {"line": "N 1s", "atom": "N2", "which_is": "N in C5H16NSi2, bonded to H and 2 Si, and to Al of the surface", "atoms_like_it_with_itself": 1, "bond_lengths_ang": {"H": [1.02], "Si": [1.83, 1.85], "surface Al": [1.99]}, "height_over_the_clean_face's_outermost_heavy_atom_ang": 1.8, "binding_energy_eV": {"r²SCAN": 403.98, "HSE06": 404.01, "PBEsol": 404.01}, "shifts": [{"from": "the substrate's own line", "eV": {"r²SCAN": 2.87, "HSE06": 2.89, "PBEsol": 2.65}, "initial-state_part_in_r²SCAN_eV": 2.2, "final-state_part_in_r²SCAN_eV": 0.67}, {"from": "free SiMe3(NHSiMe3)'s N bonded to H and 2 Si", "eV": {"r²SCAN": 0.87, "HSE06": 0.89, "PBEsol": 0.82}, "initial-state_part_in_r²SCAN_eV": 2.17, "final-state_part_in_r²SCAN_eV": -1.3}], "in_r²SCAN": {"bader_charge_without_and_with_the_hole_e": [-1.99, -1.59], "species'_gain_of_bader_electrons_with_the_hole": 0.18, "correction_for_the_hole's_images_already_included_eV": 2.3}}, {"line": "C 1s", "atom": "C3", "which_is": "C in CH3, bonded to 3 H, and to Al of the surface", "atoms_like_it_with_itself": 1, "bond_lengths_ang": {"H": [1.09, 1.1, 1.1], "surface Al": [1.99]}, "height_over_the_clean_face's_outermost_heavy_atom_ang": 2.0, "binding_energy_eV": {"r²SCAN": 287.86, "HSE06": 287.86, "PBEsol": 287.99}, "shifts": [{"from": "free SiMe3(NHSiMe3)'s C bonded to 3 H and Si", "eV": {"r²SCAN": -1.73, "HSE06": -1.74, "PBEsol": -1.65}, "initial-state_part_in_r²SCAN_eV": -0.41, "final-state_part_in_r²SCAN_eV": -1.32}], "in_r²SCAN": {"bader_charge_without_and_with_the_hole_e": [-0.72, -1.38], "species'_gain_of_bader_electrons_with_the_hole": 0.18, "correction_for_the_hole's_images_already_included_eV": 2.27}}, {"line": "Si 2p3/2", "atom": "Si4", "which_is": "Si in C5H16NSi2, bonded to N and 3 C", "atoms_like_it_with_itself": 1, "bond_lengths_ang": {"N": [1.83], "C": [1.85, 1.86, 1.87]}, "height_over_the_clean_face's_outermost_heavy_atom_ang": 3.3, "binding_energy_eV": {"r²SCAN": 106.15, "HSE06": 106.16, "PBEsol": 106.11}, "shifts": [{"from": "free SiMe3(NHSiMe3)'s Si bonded to N and 3 C", "eV": {"r²SCAN": 0.25, "HSE06": 0.25, "PBEsol": 0.23}, "initial-state_part_in_r²SCAN_eV": 1.23, "final-state_part_in_r²SCAN_eV": -0.98}], "in_r²SCAN": {"bader_charge_without_and_with_the_hole_e": [2.84, 2.03], "species'_gain_of_bader_electrons_with_the_hole": 0.13, "correction_for_the_hole's_images_already_included_eV": 2.46}}, {"line": "C 1s", "atom": "C5", "which_is": "C in C5H16NSi2, bonded to 3 H and Si", "atoms_like_it_with_itself": 5, "bond_lengths_ang": {"H": [1.09, 1.09, 1.09], "Si": [1.87]}, "height_over_the_clean_face's_outermost_heavy_atom_ang": 2.9, "binding_energy_eV": {"r²SCAN": 289.13, "HSE06": 289.14, "PBEsol": 289.17}, "shifts": [{"from": "free SiMe3(NHSiMe3)'s C bonded to 3 H and Si", "eV": {"r²SCAN": -0.46, "HSE06": -0.46, "PBEsol": -0.46}, "initial-state_part_in_r²SCAN_eV": 0.69, "final-state_part_in_r²SCAN_eV": -1.15}], "in_r²SCAN": {"bader_charge_without_and_with_the_hole_e": [-0.76, -1.43], "species'_gain_of_bader_electrons_with_the_hole": 0.15, "range_of_the_like_atoms'_initial-state_shifts_from_this_one_eV": [-0.16, 0.24], "correction_for_the_hole's_images_already_included_eV": 2.37}}, {"line": "Al 2p3/2", "atom": "Al6", "which_is": "surface Al bonded to 3 N, and to N of the species", "atoms_like_it_with_itself": 1, "bond_lengths_ang": {"N": [1.79, 1.89, 1.9], "species N": [1.99]}, "height_over_the_clean_face's_outermost_heavy_atom_ang": 0.0, "binding_energy_eV": {"r²SCAN": 77.83, "HSE06": 77.72, "PBEsol": 77.76}, "shifts": [{"from": "the substrate's own line", "eV": {"r²SCAN": 0.3, "HSE06": 0.32, "PBEsol": 0.28}, "initial-state_part_in_r²SCAN_eV": 0.19, "final-state_part_in_r²SCAN_eV": 0.11}], "in_r²SCAN": {"bader_charge_without_and_with_the_hole_e": [2.4, 2.69], "correction_for_the_hole's_images_already_included_eV": 2.1}}, {"line": "N 1s", "atom": "N7", "which_is": "surface N bonded to 3 Al, and to Si of the species", "atoms_like_it_with_itself": 1, "bond_lengths_ang": {"Al": [1.94, 1.94, 1.99], "species Si": [1.75]}, "height_over_the_clean_face's_outermost_heavy_atom_ang": 0.2, "binding_energy_eV": {"r²SCAN": 401.99, "HSE06": 402.03, "PBEsol": 402.17}, "shifts": [{"from": "the substrate's own line", "eV": {"r²SCAN": 0.88, "HSE06": 0.9, "PBEsol": 0.81}, "initial-state_part_in_r²SCAN_eV": 0.72, "final-state_part_in_r²SCAN_eV": 0.16}], "in_r²SCAN": {"bader_charge_without_and_with_the_hole_e": [-2.38, -1.77], "correction_for_the_hole's_images_already_included_eV": 2.14}}, {"line": "Al 2p3/2", "atom": "Al8", "which_is": "surface Al bonded to 3 N, and to C of the species", "atoms_like_it_with_itself": 1, "bond_lengths_ang": {"N": [1.9, 1.9, 1.99], "species C": [1.99]}, "height_over_the_clean_face's_outermost_heavy_atom_ang": 0.2, "binding_energy_eV": {"r²SCAN": 77.88, "HSE06": 77.77, "PBEsol": 77.81}, "shifts": [{"from": "the substrate's own line", "eV": {"r²SCAN": 0.34, "HSE06": 0.36, "PBEsol": 0.33}, "initial-state_part_in_r²SCAN_eV": 0.2, "final-state_part_in_r²SCAN_eV": 0.14}], "in_r²SCAN": {"bader_charge_without_and_with_the_hole_e": [2.37, 2.56], "correction_for_the_hole's_images_already_included_eV": 2.11}}], "agreement_of_the_functionals": {"shifts_whose_sign_they_agree_on": 9, "shifts_whose_sign_they_disagree_on": 0, "their_mean_span": "0.07 eV, or 8% of the shifts' mean size"}, "clean_face's_top_atoms'_binding_energies_in_r²SCAN_eV": ["N bonded to 3 Al, 0.0 Å deep: 400.17", "Al bonded to 3 N, 0.2 Å deep: 78.31", "Al bonded to 4 N, 0.8 Å deep: 77.14", "N bonded to 4 Al, 0.8 Å deep: 401.69"], "structure": {"about": "In Å, with z along the outward normal. The atoms with lines are numbered, and the rest of the species and the slab's nearest atoms follow.", "cell_ang": [[13.624, 0.0, 0.0], [-4.855, 12.462, 0.0], [0.0, 0.0, 25.0]], "atoms": ["Si1 0.00 0.00 0.00", "N2 -1.52 -1.05 -0.01", "C3 2.50 2.14 0.17", "Si4 -1.99 -2.09 1.41", "C5 -0.57 1.47 1.01", "Al6 -1.89 -1.79 -1.83", "N7 0.43 0.37 -1.66", "Al8 1.89 1.71 -1.67", "C -1.68 -1.17 3.01", "H -2.23 -0.23 3.04", "H -2.06 -1.79 3.83", "H -0.63 -0.96 3.24", "C -3.82 -2.36 1.31", "H -4.38 -1.42 1.24", "H -4.17 -2.88 2.20", "H -4.06 -2.94 0.42", "C -1.05 -3.69 1.34", "H 0.03 -3.55 1.43", "H -1.27 -4.25 0.43", "H -1.36 -4.31 2.19", "C 1.27 -1.03 0.89", "H -1.61 1.72 0.79", "H 0.01 2.36 0.82", "H -0.48 1.24 2.08", "H 2.09 1.61 1.03", "H 3.59 2.01 0.21", "H 2.36 3.21 0.36", "H 2.24 -0.53 0.88", "H 1.43 -1.99 0.40", "H 0.99 -1.19 1.93", "H -2.26 -0.35 -0.01", "N -3.18 -3.02 -1.86", "N -0.30 -2.42 -2.65", "N 1.21 3.18 -2.67", "N 3.30 0.96 -2.69", "N -2.40 -0.18 -2.70", "Al 1.11 -1.16 -2.64", "Al -1.05 1.14 -2.65", "N -1.05 -5.27 -1.86", "N 2.59 -1.86 -1.86", "N -1.66 2.65 -1.84", "N 4.10 3.80 -1.90", "Al -4.02 0.45 -2.11", "Al -4.64 -2.29 -2.63", "Al 0.22 -4.07 -2.07", "Al -2.54 -4.53 -2.63", "Al 4.71 2.24 -2.63", "Al 2.59 4.51 -2.62", "Al -0.76 -2.85 -4.50", "Al -2.86 -0.62 -4.52", "Al 3.87 -0.66 -2.07", "Al -0.37 3.85 -2.05", "N -0.60 1.49 -4.47", "N 1.48 -0.74 -4.46", "Al 2.87 0.56 -4.50"]}, "run_times": ["the ground state of a slab in VASP, in PBEsol and then r²SCAN and then HSE06, with its answer to a field (204 atoms): 2,187 s on 16 vCPUs (Intel Xeon).", "a core hole of a slab in VASP, in PBEsol and then r²SCAN and then HSE06, 8 runs (204 atoms): 1,112 to 1,726 s each on 16 vCPUs (AMD EPYC, Intel Xeon)."]}